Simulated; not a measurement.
{"formula": "GdNbO4", "space_group": "C2/c", "property": "lattice thermal conductivity", "of": {"temperature_K": 300}, "method": {"name": "the phonons' Boltzmann equation with three-phonon, four-phonon and isotope scattering but none by spins, and wave-like tunnelling between branches, on forces from r²SCAN", "program": "The DFT code, phono3py 4.13 and FourPhonon 1.3, with our own scripts for the force constants", "known_error": "In our test of r²SCAN near 300 K on 44 crystals that are bonded in three dimensions, it lay typically 13% above single crystals' measured values and 50% above polycrystals', and one in ten was off by a factor of 2. None of those was a metal or a magnet, or held hydrogen."}, "notes": ["The crystal is taken as perfectly ordered, and any mixing of its elements on one kind of site, as in a solid solution, would usually lower the conductivity, and greatly if their masses differ widely.", "The conductivity is a mean over directions, for the perfect lattice as it is at 0 K, whether or not that survives to this temperature.", "The force constants were fitted to the forces in 116 randomly displaced supercells, with Born charges found by perturbation theory with PBEsol, on the crystal as relaxed in that.", "The forces are those of its antiferromagnetic order at 0 K. Heat that the spins carry is left out, and so is their scattering of phonons. In our test at 300 K, MnF₂, MnO and MnTe, and NiO and Fe₂O₃ with a U, came out at 0.7 to 1.4 times their measured conductivities, but Cr₂O₃ at 3.4 times.", "The strongest bonds set the cubic forces' share, which says little of a loosely held atom.", "The carriers' medians are weighted by the heat that each mode carries, and that of the free path needn't be the product of the other two. These medians follow whichever modes still carry the heat, so more scattering can raise them.", "Branches are counted from the lowest at each wavevector.", "The phonons' mesh has 770 wavevectors, and a listed mode's share of the heat is that of all its equivalent wavevectors together. The modes nearest Γ also stand for the longer waves that the mesh misses, so their shares, and those of the lowest frequencies, depend on the mesh.", "Tunnelling between branches is in the conductivity, and is left out of the shares of the heat and of the medians. Tunnelling isn't calculated again for any figure in grains, with one isotope or without four-phonon scattering.", "The grains' walls are taken to scatter every phonon.", "The heat capacity and the diffusivity too are the vibrations' alone.", "Wavevectors q are in the reciprocal axes of the conventional cell.", "The remaining notes are on the crystal's structure and ground state.", "In a wide-gap oxide of Ti, V, Nb, Ta, Mo or W, the gap in r²SCAN is typically 0 to 15% below the measured edge of absorption, by our tests.", "r²SCAN can choose the wrong magnetic order, or give one to a crystal that really has none."], "values": {"conductivity_W_per_m_K": 4.6, "conductivity_by_axis_W_per_m_K": {"a": 4.9, "b": 3.8, "c": 5.0}, "principal_conductivities_W_per_m_K": [3.8, 4.9, 5.2], "isotopically_pure_conductivity_W_per_m_K": 4.7, "conductivity_in_100_nm_grains_W_per_m_K": 3.5, "lattice_thermal_diffusivity_mm2_per_s": 1.8, "isochoric_heat_capacity_MJ_per_m3_K": 2.51, "heat_carriers": {"median_free_path_nm": 19, "median_speed_km_per_s": 2.9, "median_lifetime_ps": 5.7, "percent_of_heat_capacity_that_carries_half_the_heat": 1.0}, "frequency_below_which_heat_is_carried_cm-1": {"50%": 67, "90%": 295}, "percent_of_heat_by_frequency_cm-1": {"0 to 50": 33, "50 to 100": 35, "100 to 150": 11, "150 to 200": 6, "200 to 250": 3, "250 to 300": 2, "300 to 350": 2, "350 to 400": 3, "400 to 450": 1, "over 450": 4}, "percent_of_heat_by_branch": {"1": 16, "2": 30, "3": 25, "4": 2, "5": 2, "6": 3, "7 to 36": 21}, "modes_that_carry_the_most_heat": [{"branch": 3, "at": "q = (1/7, 0, 0)", "equivalent_wavevectors": 2, "frequency_cm-1": 56, "speed_km_per_s": 6.1, "lifetime_ps": 26, "percent_of_heat": 3.2}, {"branch": 2, "at": "q = (1/7, 0, −1/11)", "equivalent_wavevectors": 2, "frequency_cm-1": 26, "speed_km_per_s": 3.6, "lifetime_ps": 68, "percent_of_heat": 2.7}, {"branch": 3, "at": "q = (0, 1/5, 0)", "equivalent_wavevectors": 2, "frequency_cm-1": 34, "speed_km_per_s": 5.6, "lifetime_ps": 33, "percent_of_heat": 2.6}, {"branch": 3, "at": "q = (0, 0, 1/11)", "equivalent_wavevectors": 2, "frequency_cm-1": 49, "speed_km_per_s": 5.9, "lifetime_ps": 21, "percent_of_heat": 2.6}, {"branch": 3, "at": "q = (1/7, 1/5, 0)", "equivalent_wavevectors": 4, "frequency_cm-1": 62, "speed_km_per_s": 5.6, "lifetime_ps": 15, "percent_of_heat": 2.4}, {"branch": 2, "at": "q = (0, 0, 1/11)", "equivalent_wavevectors": 2, "frequency_cm-1": 24, "speed_km_per_s": 3.6, "lifetime_ps": 48, "percent_of_heat": 2.1}, {"branch": 3, "at": "q = (0, 1/5, 1/11)", "equivalent_wavevectors": 4, "frequency_cm-1": 57, "speed_km_per_s": 5.5, "lifetime_ps": 12, "percent_of_heat": 2.0}, {"branch": 2, "at": "q = (1/7, 1/5, −1/11)", "equivalent_wavevectors": 4, "frequency_cm-1": 31, "speed_km_per_s": 3.3, "lifetime_ps": 35, "percent_of_heat": 1.9}], "heat_capacity_weighted_anharmonic_linewidth_percent_of_frequency": 2.4, "cubic_forces_at_classical_thermal_displacements_percent_of_harmonic": 14, "four_phonon_percent_of_heat_carrying_phonons_scattering": 8, "tunnelling_percent_of_conductivity": 8}, "structure": {"cell": {"a": 7.151, "b": 11.12, "c": 5.127, "beta": 131.62}, "sites": [["Gd", "4e", 0, 0.1286, 0.25], ["Nb", "4e", 0, 0.6072, 0.25], ["O", "8f", 0.1571, 0.2909, 0.6611], ["O", "8f", 0.2444, 0.4674, 0.1968]], "relaxed_in": "r²SCAN", "starting_structure": "a calculated one from the Materials Project"}, "ground_state": {"method": "r²SCAN", "program": "dft", "energy_above_hull_meV_per_atom": 0, "magnetic_order": "antiferromagnetic"}, "notes_on_the_results": {"notes": ["The direction of the lowest principal value lies along b.", "The conductivity would be 9% higher without four-phonon scattering, and 1% lower in the relaxation-time approximation.", "Our own correction for the longest sound waves, which phono3py's mesh samples poorly, gives 13% of the conductivity.", "A separate calculation of its harmonic spectrum, by frozen waves, found no imaginary mode at its own wavevectors."]}, "run_times": {"this_property": ["Drawing of randomly displaced supercells: 1 s on 4 vCPUs (AMD EPYC).", "r²SCAN single point, 96 runs (spin-polarised): from 23 s (36 atoms, 9 k-points) to 6.9 min (60 atoms, 6 k-points) on 16 vCPUs, summing to 98 min.", "r²SCAN single point, 26 runs (spin-polarised): from 45 s (36 atoms, 4 k-points) to 1.7 min (36 atoms, 2×2×2 k-mesh) on 4 vCPUs (AMD EPYC), summing to 29 min.", "PBEsol single point (12 atoms, 60 k-points, spin-polarised): 20 s on 4 vCPUs (AMD EPYC).", "PBEsol single point (12 atoms, 288 k-points, spin-polarised): 23 s on 16 vCPUs (AMD EPYC).", "PBEsol relaxation (12 atoms, 60 k-points, spin-polarised, 11 steps): 2.6 min on 4 vCPUs (AMD EPYC).", "PBEsol single point with band energies, 3 runs (12 atoms, 288 k-points, spin-polarised): from 22 s (bands at 17 k-points) to 42 s (bands at 111 k-points) on 16 vCPUs (AMD EPYC), summing to 97 s.", "PBEsol DFPT permittivity and Born charges with their ground state (12 atoms, 60 k-points, 72-point k-mesh for the field's response in a reduced basis, spin-polarised): 87 s on 16 vCPUs (AMD EPYC).", "phono3py and FourPhonon, phonon Boltzmann transport with three-phonon scattering and randomly sampled four-phonon processes, after a fit of force constants to given forces (12 atoms, 770 three-phonon q-points): 6.1 min on 16 vCPUs (AMD EPYC).", "Together these used 31 vCPU-hours."]}}